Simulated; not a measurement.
{"formula": "SrY4S5", "space_group": "C2/m", "property": "band gap", "method": {"name": "HSE06, without phonons or spin–orbit coupling", "program": "dft", "known_error": "In our tests HSE06 closed several narrow gaps, of up to 0.3 eV, and an optical one of 0.75 eV. A zero can also be false where the real crystal has a lower symmetry."}, "notes": ["The calculation keeps the crystal's symmetry, so it could miss a gap that needs orbitals or charges to order, or atoms to pair."], "structure": {"cell": {"a": 13.189, "b": 3.955, "c": 9.745, "beta": 119.55}, "sites": [["Sr", "2a", 0, 0, 0], ["Y", "4i", 0.1973, 0, 0.7863], ["Y", "4i", 0.4042, 0, 0.597], ["S", "2c", 0, 0, 0.5], ["S", "4i", 0.2014, 0, 0.3095], ["S", "4i", 0.3902, 0, 0.1028]], "relaxed_in": "r²SCAN", "starting_structure": "a calculated one from the Alexandria database"}, "values": {"band_gap_eV": 0.0}, "ground_state": {"method": "r²SCAN", "program": "dft", "energy_above_hull_meV_per_atom": 24, "band_gap_eV": 0.0, "magnetic_order": "none"}, "run_times": {"this_property": ["HSE06 single point with band energies (10 atoms, 81 k-points, bands at 13 k-points): 21 s on 16 vCPUs (AMD EPYC)."]}}